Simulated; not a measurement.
{"formula": "Co2(PO4)(OH)", "space_group": "Pnnm", "property": "electronic permittivity and Born charges", "method": {"name": "HSE06 perturbation theory, with the ions held, on the structure from r²SCAN+U (U = 2.3 eV on Co), in its magnetic order", "program": "dft", "known_error": "In our tests of HSE06 on 15 magnetic insulators, beside four in which it gave no value or didn't finish, the electronic permittivity was typically 6% from the measured one, and no crystal's mean error was much over 10%, except in two compounds of Eu, whose values were 20 and 51% too high, but no tested crystal was molecular or hydrogen-bonded."}, "notes": ["The indices and the reflectance, at normal incidence, hold well below the gap and above the vibrations, and the polarisability is by Clausius and Mossotti's relation. A single permittivity is a mean over directions, and the single index and the reflectance follow from the mean electronic permittivity. The principal indices are listed lowest first, and the birefringence is their spread.", "Tensors have x along a and y in the plane of a and b, and a Born tensor is that of the atom at its site's listed position, with a row for each direction of the field. An element's sites are numbered in the structure's order.", "The structure's stability wasn't tested in HSE06.", "The remaining notes are on the crystal's structure and ground state.", "In our tests on oxides, the gap in r²SCAN with a U missed measured ones by 0.5 eV on average, and was about as often too wide as too narrow.", "r²SCAN+U can choose the wrong magnetic order, or give one to a crystal that really has none."], "values": {"electronic_permittivity": 2.9, "refractive_index": 1.7, "principal_refractive_indices": [1.685, 1.711, 1.715], "birefringence": 0.03, "reflectance_below_the_gap": 0.068, "electronic_polarisability_Å3_per_formula_unit": 9.37, "electronic_permittivity_tensor": [[2.84, 0, 0], [0, 2.94, 0], [0, 0, 2.93]], "born_charges_e": [{"site": "Co1", "mean": 2.18, "tensor": [[2.1, 0.16, 0], [-0.12, 2.13, 0], [0, 0, 2.31]]}, {"site": "Co2", "mean": 2.24, "tensor": [[2.15, 0.06, 0], [-0.13, 2.37, 0], [0, 0, 2.2]]}, {"site": "H", "mean": 0.38, "tensor": [[0.25, -0.03, 0], [0.01, 0.5, 0], [0, 0, 0.4]]}, {"site": "P", "mean": 3.69, "tensor": [[3.49, -0.02, 0], [-0.26, 3.93, 0], [0, 0, 3.66]]}, {"site": "O1", "mean": -1.77, "tensor": [[-2.19, -0.59, 0], [-0.41, -2.19, 0], [0, 0, -0.94]]}, {"site": "O2", "mean": -1.32, "tensor": [[-0.95, -0.22, 0], [-0.2, -1.61, 0], [0, 0, -1.41]]}, {"site": "O3", "mean": -1.81, "tensor": [[-2.07, 0.89, 0], [0.78, -1.74, 0], [0, 0, -1.63]]}, {"site": "O4", "mean": -1.79, "tensor": [[-1.39, 0.25, -0.17], [0.33, -1.69, -0.65], [-0.17, -0.64, -2.3]]}]}, "structure": {"cell": {"a": 8.111, "b": 8.336, "c": 5.983}, "sites": [["Co", "4e", 0, 0, 0.2458], ["Co", "4g", 0.1398, 0.3712, 0], ["H", "4g", 0.2263, 0.0833, 0], ["P", "4g", 0.2472, 0.7418, 0], ["O", "4g", 0.1088, 0.6139, 0], ["O", "4g", 0.1154, 0.1251, 0], ["O", "4g", 0.4119, 0.6479, 0], ["O", "8h", 0.2312, 0.849, 0.2091]], "relaxed_in": "r²SCAN+U (U = 2.3 eV on Co)", "starting_structure": "a calculated one from the Materials Project"}, "ground_state": {"method": "r²SCAN+U", "program": "dft", "energy_above_hull_meV_per_atom": 0, "magnetic_order": "antiferromagnetic"}, "run_times": {"this_property": ["HSE06 single point (36 atoms, 8 k-points, spin-polarised): 5.1 min on 16 vCPUs (AMD EPYC).", "HSE06 DFPT permittivity and Born charges with their ground state (36 atoms, 8 k-points, further k-points of its own for the field's response, spin-polarised): 15 min on 32 vCPUs (Intel Xeon).", "Together these used 9.1 vCPU-hours."]}}